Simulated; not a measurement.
{"material": "amorphous SiO₂/largely crystalline HfO₂ with an oxide layer of 75% Al and 25% Sr", "family": "dipole layers between amorphous silica and largely crystalline hafnia", "design": {"dopant": "Al", "codopant": "Sr", "share": 25}, "added_cations_1e14_per_cm2": {"Al": 5.44, "Sr": 1.81}, "method": "Learned potentials made this structure. NEP89 quenched the two films, and PET-MAD relaxed them, and then, with every mass set to 25 u, melted the middle of the stack at 5000 K, held it at 3200 K for 4.5 ps, cooled it to 1400 K in 9 ps and then to 100 K, and relaxed it. r²SCAN at 500 eV (PAW, Γ point, dipole correction) then relaxed it for up to 12 steps, towards 0.12 eV/Å. Atoms tagged 0 stayed where the potentials put them, and those tagged 2 moved as one body. The undoped stacks' and crystalline oxides' values were calculated beforehand in the DFT code, with the same PAW files. A threshold shift is the vacuum step of a blank, which is the same stack with a layer of HfO₂, less this stack's.", "check_against_measurements": "This method missed its check: for six elements, differences between mean shifts were 0.32 V off, where 0.25 was allowed and predicting no change gives 0.44. That supports a large change's direction, and not its size. The other quantities are unchecked. Measured with Al alone, in other stacks: +40 mV for each 10¹⁴/cm² (Suarez-Segovia et al., IEEE Electron Device Letters), and +0.12 V for 0.56 nm of its oxide (Zheng et al., IEEE Transactions on Electron Devices, 2022). Measured with Sr alone, in other stacks: the most negative of five caps of unknown dose (Kirsch et al., Applied Physics Letters, 2008), whose shifts were 0.25 to 0.6 V in size (Sivasubramani et al., VLSI Symposium 2007).", "limits": "There is no silicon channel, gate metal or fixed charge, and the layer was put at the interface by hand. The potentials have no explicit long-range electrostatics. PET-MAD's energies favour large dipoles more than r²SCAN's do, so it probably exaggerates differences between layers. The slab's free faces can set its gap. The melt's height is fixed by an assumed volume for each oxide, which the added thickness mostly repeats.", "note": "This is one small glass. Its step scatters from glass to glass by 0.6 to 1.2 V, depending on the layer, so only the mean of many is a prediction. A state's shares are as the DFT code divides it among the atoms, and another division would give other shares.", "zero_of_the_shifts": "The blank only adds HfO₂ to HfO₂, which should shift nothing, yet its vacuum step lies 0.26 ± 0.05 V from that of the stack with no layer, for an unknown cause. So the zero of these shifts is unsure by about that much, and those from the blank were mostly more negative than the measured ones. This layer's mean shift is negative from the blank and positive from the stack with no layer, so the calculation doesn't show which way it moves a threshold.", "threshold_shift_of_all_cells_V": {"mean": -0.218, "standard_error": 0.081, "cells": 128, "mean_from_the_stack_with_no_layer": 0.046}, "r2SCAN": {"vacuum_step_hafnia_less_silica_eV": -1.42, "slab_gap_eV": 3.907, "highest_filled_state_shares": {"Si": 0.02, "O": 0.94, "Hf": 0.0, "Al": 0.02, "Sr": 0.02}, "lowest_empty_state_shares": {"Si": 0.0, "O": 0.44, "Hf": 0.53, "Al": 0.02, "Sr": 0.01}, "threshold_shift_V": -0.602, "largest_force_left_eV_per_angstrom": 0.077, "dopants": {"Al": {"effective_coordination_number": 4.02, "oxygen_bond_angstrom": 1.776, "share_of_its_oxygens_on_Si": 0.4, "share_of_its_oxygens_on_Hf": 0.5}, "Sr": {"effective_coordination_number": 5.72, "oxygen_bond_angstrom": 2.551, "share_of_its_oxygens_on_Si": 0.5, "share_of_its_oxygens_on_Hf": 0.5}}, "Si_O_Si_bridges": 41, "oxygens_on_one_Si": 14, "O_O_bonds": 0}, "structure_from_the_learned_potentials": {"cell_angstrom": [10.5, 10.5, 29.0], "elements": "Si O Si O Si O Si Si O O O Si O Si O O O Si O O O O Si O Si O O O O Si O O O O O O Si Si Si Si Si O O O O O Si O O O O O O O O O Si O O O Si Si O O O Si O Si O O Si Si O O Hf Hf O O Hf O Hf O O O O Hf Hf O Hf O Hf O O Hf O O O O O Hf O Hf O O O O Hf O O O O Hf O O Hf O O Hf Hf O O Hf O Hf Hf O Hf O O O Hf O O O Hf O O O O O O Hf Hf O O Al Sr O O O O Sr Al O O O Al Al O O O Al Al", "tags": "0101000011111101111111011001100100101110100001111000001000010100110100101212211221211221122211122111212111112212111122111222121212212212221212221111111111111111111", "positions_angstrom": [[3.743, 9.258, 7.478], [5.885, 2.387, 10.891], [0.996, 9.025, 6.637], [3.045, 3.311, 10.618], [5.669, 6.847, 7.644], [3.729, 0.395, 7.692], [1.188, 6.043, 6.317], [9.689, 3.949, 6.086], [7.822, 7.233, 11.32], [4.081, 5.149, 12.817], [8.654, 1.893, 10.73], [9.974, 1.33, 9.955], [3.039, 6.54, 10.602], [4.285, 5.878, 11.389], [6.398, 7.084, 9.069], [6.76, 8.455, 13.474], [2.691, 1.809, 17.672], [3.456, 5.636, 16.381], [0.48, 4.574, 10.022], [8.816, 8.587, 9.362], [5.244, 7.173, 11.663], [0.802, 2.083, 10.42], [3.985, 4.706, 6.438], [10.245, 10.294, 10.49], [1.43, 3.508, 10.845], [5.349, 4.508, 5.513], [6.988, 3.467, 7.346], [6.949, 10.466, 11.162], [1.699, 10.012, 13.903], [10.188, 5.199, 8.751], [9.614, 4.097, 7.713], [4.129, 2.228, 15.494], [8.946, 6.193, 9.036], [3.477, 3.138, 6.677], [1.196, 3.838, 12.399], [4.702, 2.614, 8.759], [5.622, 9.165, 14.498], [6.634, 7.166, 12.434], [4.656, 3.258, 10.222], [4.295, 1.884, 7.374], [7.076, 1.327, 10.391], [2.595, 9.152, 6.329], [4.532, 5.652, 7.689], [8.241, 4.316, 5.38], [0.747, 9.041, 8.247], [5.072, 4.814, 10.423], [2.663, 8.894, 13.197], [0.91, 7.952, 10.391], [2.007, 7.464, 13.426], [8.18, 1.117, 6.342], [0.695, 7.567, 5.97], [9.844, 1.242, 8.352], [0.072, 10.287, 6.148], [0.232, 5.026, 5.5], [2.942, 9.073, 11.572], [2.716, 5.594, 5.913], [6.854, 4.629, 6.195], [5.634, 1.477, 6.562], [7.288, 1.22, 8.753], [6.054, 0.212, 14.471], [9.772, 1.103, 6.7], [10.394, 8.93, 9.594], [5.046, 8.304, 7.141], [3.22, 8.6, 8.871], [3.765, 6.796, 17.55], [7.917, 7.263, 9.678], [6.85, 6.189, 6.705], [2.567, 8.078, 10.324], [0.929, 5.877, 7.928], [10.278, 2.436, 5.902], [2.902, 2.744, 16.363], [7.044, 1.832, 7.257], [7.16, 0.688, 18.304], [3.092, 3.028, 21.607], [8.621, 1.021, 16.661], [1.843, 6.519, 23.193], [5.946, 4.774, 23.617], [9.271, 6.72, 17.76], [2.954, 10.027, 19.469], [0.696, 4.77, 23.62], [1.844, 3.022, 23.193], [4.46, 1.24, 19.954], [8.341, 3.021, 21.607], [5.274, 2.859, 18.185], [8.049, 4.464, 18.499], [9.755, 8.27, 22.089], [7.093, 3.022, 23.194], [4.908, 5.307, 15.663], [3.224, 2.957, 19.407], [0.699, 8.27, 23.614], [4.506, 8.274, 22.089], [5.62, 10.023, 21.804], [3.894, 4.815, 19.899], [0.45, 3.888, 14.183], [1.556, 2.929, 15.519], [0.698, 1.272, 23.616], [8.34, 6.525, 21.607], [9.646, 1.042, 19.929], [2.22, 5.908, 15.468], [5.395, 8.164, 17.953], [3.139, 4.775, 23.565], [8.099, 6.522, 19.385], [0.369, 6.518, 21.804], [10.289, 5.633, 14.759], [4.28, 8.148, 19.797], [1.178, 3.461, 18.981], [8.333, 9.99, 19.51], [1.782, 8.289, 19.668], [0.371, 3.022, 21.803], [3.09, 10.021, 21.606], [9.491, 8.25, 19.882], [9.756, 4.77, 22.09], [9.219, 3.011, 14.11], [6.285, 6.248, 18.248], [0.62, 1.42, 18.628], [1.2, 6.188, 18.364], [8.39, 1.275, 23.565], [1.842, 10.02, 23.19], [0.358, 8.201, 18.151], [1.997, 1.26, 20.051], [0.798, 8.263, 16.15], [9.756, 1.272, 22.089], [5.948, 1.272, 23.619], [7.092, 6.523, 23.192], [6.418, 4.415, 17.443], [3.14, 8.272, 23.564], [2.87, 6.571, 19.494], [3.14, 1.274, 23.558], [7.023, 8.431, 19.129], [8.387, 4.773, 23.562], [4.506, 4.773, 22.09], [9.713, 5.205, 20.018], [8.391, 8.273, 23.565], [8.34, 10.024, 21.608], [10.222, 4.661, 18.268], [5.619, 3.022, 21.805], [3.09, 6.522, 21.607], [5.948, 8.275, 23.616], [5.94, 8.484, 15.98], [0.367, 10.021, 21.803], [3.209, 4.192, 17.175], [4.508, 1.272, 22.088], [7.094, 10.022, 23.194], [5.619, 6.524, 21.802], [6.13, 3.296, 13.917], [5.651, 1.838, 14.848], [8.689, 10.018, 12.619], [9.367, 9.9, 17.758], [9.939, 8.236, 14.05], [7.556, 4.768, 15.856], [4.586, 10.081, 18.045], [8.279, 7.021, 15.329], [0.941, 7.002, 14.725], [4.137, 8.94, 13.969], [9.577, 0.237, 15.151], [7.1, 2.173, 15.918], [5.355, 4.916, 13.954], [5.466, 1.122, 18.482], [6.753, 5.91, 13.45], [1.386, 10.101, 18.134], [9.779, 2.45, 17.373], [0.322, 9.507, 14.879], [7.713, 3.462, 14.745]]}, "structure_after_r2SCAN": {"cell_angstrom": [10.5, 10.5, 29.0], "elements": "Si O Si O Si O Si Si O O O Si O Si O O O Si O O O O Si O Si O O O O Si O O O O O O Si Si Si Si Si O O O O O Si O O O O O O O O O Si O O O Si Si O O O Si O Si O O Si Si O O Hf Hf O O Hf O Hf O O O O Hf Hf O Hf O Hf O O Hf O O O O O Hf O Hf O O O O Hf O O O O Hf O O Hf O O Hf Hf O O Hf O Hf Hf O Hf O O O Hf O O O Hf O O O O O O Hf Hf O O Al Sr O O O O Sr Al O O O Al Al O O O Al Al", "tags": "0101000011111101111111011001100100101110100001111000001000010100110100101212211221211221122211122111212111112212111122111222121212212212221212221111111111111111111", "positions_angstrom": [[3.743, 9.258, 7.478], [5.906, 2.413, 10.88], [0.996, 9.025, 6.637], [3.066, 3.329, 10.584], [5.669, 6.847, 7.644], [3.729, 0.395, 7.692], [1.188, 6.043, 6.317], [9.689, 3.949, 6.086], [7.849, 7.231, 11.278], [4.129, 5.078, 12.742], [8.67, 1.911, 10.714], [9.986, 1.337, 9.949], [3.042, 6.526, 10.574], [4.298, 5.863, 11.342], [6.398, 7.084, 9.069], [6.824, 8.379, 13.412], [2.825, 1.63, 17.497], [3.546, 5.478, 16.23], [0.473, 4.572, 10.02], [8.823, 8.602, 9.344], [5.251, 7.159, 11.637], [0.831, 2.079, 10.388], [3.985, 4.706, 6.438], [10.256, 10.299, 10.485], [1.454, 3.509, 10.807], [5.349, 4.508, 5.513], [6.988, 3.467, 7.346], [6.956, 10.492, 11.17], [1.756, 9.95, 13.838], [10.188, 5.199, 8.751], [9.614, 4.097, 7.713], [4.183, 2.136, 15.264], [8.946, 6.193, 9.036], [3.477, 3.138, 6.677], [1.249, 3.827, 12.362], [4.702, 2.614, 8.759], [5.71, 9.09, 14.443], [6.659, 7.111, 12.371], [4.677, 3.271, 10.206], [4.295, 1.884, 7.374], [7.091, 1.346, 10.389], [2.595, 9.152, 6.329], [4.532, 5.652, 7.689], [8.241, 4.316, 5.38], [0.747, 9.041, 8.247], [5.098, 4.831, 10.352], [2.747, 8.856, 13.146], [0.917, 7.962, 10.397], [2.138, 7.401, 13.346], [8.18, 1.117, 6.342], [0.695, 7.567, 5.97], [9.844, 1.242, 8.352], [0.072, 10.287, 6.148], [0.232, 5.026, 5.5], [3.004, 9.072, 11.528], [2.716, 5.594, 5.913], [6.854, 4.629, 6.195], [5.634, 1.477, 6.562], [7.288, 1.22, 8.753], [6.2, 0.124, 14.467], [9.772, 1.103, 6.7], [10.404, 8.934, 9.594], [5.046, 8.304, 7.141], [3.22, 8.6, 8.871], [3.858, 6.637, 17.39], [7.925, 7.275, 9.644], [6.85, 6.189, 6.705], [2.576, 8.069, 10.312], [0.929, 5.877, 7.928], [10.278, 2.436, 5.902], [2.988, 2.591, 16.208], [7.044, 1.832, 7.257], [7.244, 0.52, 18.127], [3.201, 2.866, 21.421], [8.668, 0.892, 16.5], [1.953, 6.358, 23.007], [6.056, 4.613, 23.431], [9.377, 6.573, 17.601], [3.056, 9.88, 19.287], [0.806, 4.609, 23.434], [1.953, 2.86, 23.007], [4.562, 1.082, 19.776], [8.451, 2.86, 21.421], [5.372, 2.693, 18.001], [8.155, 4.309, 18.314], [9.864, 8.108, 21.903], [7.203, 2.861, 23.008], [5.004, 5.151, 15.533], [3.317, 2.805, 19.226], [0.808, 8.109, 23.428], [4.615, 8.112, 21.903], [5.73, 9.862, 21.618], [4.002, 4.656, 19.725], [0.509, 3.77, 14.13], [1.607, 2.761, 15.422], [0.808, 1.111, 23.43], [8.45, 6.364, 21.421], [9.749, 0.881, 19.755], [2.312, 5.744, 15.307], [5.497, 7.984, 17.835], [3.249, 4.614, 23.379], [8.204, 6.346, 19.211], [0.479, 6.357, 21.618], [10.36, 5.508, 14.711], [4.389, 7.979, 19.638], [1.282, 3.291, 18.78], [8.437, 9.828, 19.331], [1.899, 8.134, 19.497], [0.481, 2.861, 21.617], [3.199, 9.86, 21.42], [9.606, 8.103, 19.708], [9.866, 4.609, 21.904], [9.304, 2.852, 14.002], [6.38, 6.073, 18.105], [0.71, 1.248, 18.442], [1.305, 6.028, 18.194], [8.5, 1.114, 23.379], [1.952, 9.859, 23.004], [0.467, 8.045, 18.006], [2.088, 1.102, 19.863], [0.88, 8.115, 16.004], [9.866, 1.111, 21.903], [6.057, 1.111, 23.433], [7.201, 6.362, 23.006], [6.526, 4.248, 17.266], [3.25, 8.111, 23.378], [2.967, 6.405, 19.322], [3.249, 1.112, 23.372], [7.142, 8.262, 18.963], [8.497, 4.612, 23.376], [4.615, 4.612, 21.904], [9.826, 5.029, 19.835], [8.5, 8.111, 23.379], [8.449, 9.862, 21.422], [10.329, 4.504, 18.082], [5.729, 2.861, 21.619], [3.2, 6.361, 21.421], [6.058, 8.114, 23.43], [6.032, 8.347, 15.878], [0.477, 9.86, 21.617], [3.292, 4.036, 17.019], [4.617, 1.111, 21.902], [7.203, 9.861, 23.008], [5.729, 6.363, 21.616], [6.235, 3.194, 13.766], [5.743, 1.762, 14.722], [8.716, 9.929, 12.568], [9.481, 9.787, 17.592], [10.045, 8.086, 13.897], [7.658, 4.688, 15.694], [4.687, 9.915, 17.89], [8.372, 6.929, 15.219], [1.034, 6.869, 14.589], [4.216, 8.93, 13.921], [9.589, 0.062, 14.995], [7.167, 2.146, 15.825], [5.436, 4.798, 13.824], [5.551, 0.96, 18.301], [6.808, 5.823, 13.33], [1.498, 9.941, 17.953], [9.853, 2.296, 17.193], [0.38, 9.367, 14.758], [7.809, 3.38, 14.596]]}, "run_times": ["melt and quench of 2 cells with the learned potential PET-MAD, 64 runs (163 atoms): 3,071 to 5,896 s each on 4 vCPUs (AMD EPYC, Intel Xeon).", "r²SCAN relaxation, 128 runs (163 atoms): 116 to 960 s each on 16 vCPUs (AMD EPYC, Intel Xeon).", "HSE06 single point, 4 runs (163 atoms): 497 to 855 s each on 16 vCPUs (AMD EPYC, Intel Xeon)."]}